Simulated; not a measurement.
{"formula": "CoGa5", "space_group": "I4/mcm", "property": "optical response and colour of a metal", "method": {"name": "r²SCAN", "program": "dft", "known_error": "In our tests on 21 metals, its reflectance near 633 nm missed the measured one by 4 percentage points in the median, but by 19 to 28 in copper, TiN and AuAl₂, and in an earlier test by 38 in VN."}, "notes": ["The spectrum is that of independent particles, without local fields or spin–orbit coupling. The free electrons' damping isn't calculated, but taken as 0.1 eV. The transitions between bands are smeared by 0.1 eV, and their lifetimes, which would smooth peaks and dips, are left out.", "A reflectance is a flat surface's at normal incidence, and the colour is that of its mirror reflection in daylight. They and ε are means over polarisations. The film is free-standing and has that mean ε, and the sunlight is AM1.5G. The sphere is far smaller than the wavelength, and a value for a range is a mean over photon energy. The dip is the lowest clear local minimum from 390 to 750 nm, and its place is only rough.", "The lowest plasmon is taken as the first energy at which ε₁ rises through zero with an ε₂ under 2, or under 5 if that zero is sharp. The strongest peak of energy loss can lie far higher. Over 8 eV ε₁ often grazes zero, so the plasmon can be many eV wide, and another zero could have counted. Its energy hasn't been tested against measurement.", "The remaining notes are on the crystal's structure and ground state.", "r²SCAN puts the magnetic metals Cr, Fe and Co too low in energy beside many of their compounds, so one that has been made can seem unstable, most of all where that element is among its competing phases."], "structure": {"cell": {"a": 6.363, "c": 9.232}, "sites": [["Co", "4a", 0, 0, 0.25], ["Ga", "4c", 0, 0, 0], ["Ga", "16l", 0.1544, 0.6544, 0.145]], "relaxed_in": "r²SCAN", "starting_structure": "a guess, made by putting other elements into another crystal's structure, and relaxing or resizing it with learned potentials"}, "values": {"unscreened_plasma_energy_of_free_electrons_eV": 2.75, "least_unscreened_plasma_energy_over_polarisations_eV": 2.69, "polarisation_of_plasmon_and_onset": "none, as they are those of the mean ε", "lowest_plasmon_eV": 14.92, "interband_onset_eV": null, "reflectance_percent": {"450 nm": 62, "550 nm": 65, "633 nm": 66, "650 nm": 65}, "permittivity_at_633_nm": {"ε1": 14, "ε2": 53}, "dip_in_reflectance": {"wavelength_nm": 480, "reflectance_percent": 62}, "interband_ε2": {"0.5 eV": 31, "0.75 eV": 25, "1 eV": 29, "1.25 eV": 28, "1.5 eV": 45, "2 eV": 52, "3 eV": 36, "5 eV": 7.6}, "colour_CIELAB": {"L*": 84, "a*": 1, "b*": 2, "C*": 2}, "sunlight_absorbed_by_an_opaque_piece_percent": 38, "daylight_through_a_10_nm_film_percent": 9, "width_of_hyperbolic_range_eV": 0.0, "absorption_of_a_small_sphere_in_water_um2_per_um3": {"400 to 700 nm": 6.5, "700 to 1350 nm": 1.7}, "mean_interband_ε2_from_800_to_2500_nm": 30}, "ground_state": {"method": "r²SCAN", "program": "dft", "energy_above_hull_meV_per_atom": 17, "magnetic_order": "none"}, "notes_on_the_results": {"notes": ["The free electrons' plasma energy is 2.75 eV (2.7 across c and 2.9 along c). The mean ε₁ first rises through zero at 0.44 eV, but with an ε₂ of 45 that is too damped to count as a plasmon. The lowest zero that is sharp, or has little loss, is the plasmon at 14.92 eV.", "Up to 8 eV, the mean ε₂ of the transitions between bands has a local peak of 53 at 2.0 eV. It is already over 1 at 0.3 eV, the lowest energy that is looked at, so no onset is given. A clear window, in which it stays under 1 just above the plasmon, is looked for only where the plasmon lies under 5 eV.", "The absorption of a small sphere of it in water has no strong, clear peak between 0.5 and 5 eV, but rises to 42 μm² per μm³ by 5 eV. The sphere's plasmon needs ε₁ near −3.5 and a small ε₂.", "From 1.96 eV to 2.93 eV, ε₁ is negative for one polarisation and positive for another, and that is the widest of several such stretches. But to count as hyperbolic it has to be larger in size than ε₂ in both, and no such range is 0.05 eV wide. Within that stretch it comes nearest at 2.17 eV, where ε is 6.3 + 46i across c and −6.4 + 44i along c."]}, "run_times": {"this_property": ["r²SCAN single point with independent-particle optics (12 atoms, 7×7×7 k-mesh, 67 empty bands): 21 min on 4 vCPUs (AMD EPYC)."]}}